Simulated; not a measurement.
{"formula": "Sc2RuZn3", "space_group": "P6_3/mmc", "property": "orbital make-up of the electronic states", "method": {"name": "r²SCAN, with Löwdin's projections of the states", "program": "our DFT code", "known_error": "In our tests on 61 crystals, our DFT code and VASP agreed within 0.05 eV on a centre and 1 point on a share nine times in ten, but another choice of orbitals often changes a share by 10 to 60% of itself, and typically moves a centre by 0.1 eV, or by 0.3 for an early metal's d and 0.7 for a metal's p."}, "notes": ["Our DFT code projects the states on free atoms' orbitals, made orthogonal by Löwdin's method, and our own script averages over energy, so counts and shares are approximate.", "A shell's centre is the mean energy of the middle 80% of its filled states, over all its element's atoms, and its marks are the means around their 10% and 90% points. Its count includes its share of the bonds, so a formally empty shell has one too.", "In our tests against measurement (in arXiv:1505.05245 and arXiv:2007.11150), r²SCAN put the d states of Zn and Cd 1.6 to 3.2 eV too high.", "Energies are from the Fermi level, and states are counted down to −12 eV, or −17 for Sc 3d and Zn 3d. A shell may have gaps between its marks, so its centre is a mean and needn't be a level. Weight in a distant band can pull a mark far out, and the centre too.", "Densities of states are of both spins, and are converged to about 5%, except beside narrow peaks and in dips. Those at the Fermi level are averaged over about 0.1 eV, so beside a steep edge they take in its tail.", "The rest of the states lies in shells that aren't named, such as most elements' outer s, or in no orbital, as between the atoms. Most metals' empty p shells aren't projected on, so their neighbours' counts and shares take in part of that weight.", "The d shell of Sc is wide enough to take in part of the neighbours' states, so its weight in the filled states and at the Fermi level can be too high."], "caution": "The crystal's structure or ground state is in some doubt; see the notes after the results.", "structure": {"cell": {"a": 5.055, "c": 8.777}, "sites": [["Sc", "4f", "1/3", "2/3", 0.0537], ["Ru", "2a", 0, 0, 0], ["Zn", "6h", 0.8332, 0.6664, 0.25]], "relaxed_in": "r²SCAN", "starting_structure": "a calculated one from the Alexandria database"}, "values": {"filled_shells": {"Sc 3d": {"electrons_per_atom": 2.0, "centre_eV": -1.77, "lower_mark_eV": -5.0, "upper_mark_eV": -0.2}, "Ru 4d": {"electrons_per_atom": 7.8, "centre_eV": -2.01, "lower_mark_eV": -3.8, "upper_mark_eV": -0.8}, "Zn 3d": {"electrons_per_atom": 9.9, "centre_eV": -7.36, "lower_mark_eV": -7.9, "upper_mark_eV": -6.9}}, "states_at_the_fermi_level_per_eV_per_atom": 0.69, "mean_states_per_eV_per_atom_in_ranges_from_the_fermi_level": {"−1.5 to 0 eV": 0.66, "−0.3 to 0 eV": 0.65, "0 to 0.3 eV": 0.67, "0 to 1.5 eV": 0.74}, "shares_at_the_fermi_level_percent": {"Sc 3d": 43, "Ru 4d": 20, "Zn 3d": 1, "the rest": 36}, "states_at_the_fermi_level_per_eV_per_atom_of_its_element": {"Sc 3d": 0.88, "Ru 4d": 0.81, "Zn 3d": 0.018}}, "ground_state": {"method": "r²SCAN", "program": "our DFT code", "energy_above_hull_meV_per_atom": 36, "magnetic_order": "none"}, "notes_on_the_results": {"notes": ["Within 1.5 eV of the Fermi level the density of states, per eV and atom and averaged over about 0.1 eV, is highest (1.13) at +0.45 eV. It stays above half of that from −0.38 to +0.78 eV. Within 1.5 eV of the Fermi level it is lowest (0.25) at +0.85 eV.", "The remaining notes are on the crystal's structure and ground state.", "Another structure of this formula, one from Alexandria in space group R-3m, lies 30 meV per atom below the crystal."]}, "run_times": {"this_property": ["Our DFT code, r²SCAN single point with density of states (12 atoms, 256 k-points, 1,800-point k-mesh for the density of states): 17 s on 16 vCPUs (Intel Xeon)."]}}